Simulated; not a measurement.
{"formula": "NbCo2Cu", "space_group": "P4/mmm", "property": "altermagnetism and spin splitting", "method": {"name": "r²SCAN", "program": "dft", "known_error": "Its classing of a given order agreed with a second analysis for all 137 antiferromagnets in our tests, so it is as sure as the calculated order and structure."}, "notes": ["The remaining notes are on the crystal's structure and ground state.", "r²SCAN puts the magnetic metals Cr, Fe and Co too low in energy beside many of their compounds, so one that has been made can seem unstable, most of all where that element is among its competing phases.", "r²SCAN can give a metal moments that are too large, or that the real one lacks, and can choose the wrong order."], "values": {"is_altermagnet": false, "largest_spin_moment_within_a_sphere_μB": 0.84}, "structure": {"cell": {"a": 3.828, "c": 3.344}, "sites": [["Nb", "1a", 0, 0, 0], ["Co", "2e", 0, 0.5, 0.5], ["Cu", "1c", 0.5, 0.5, 0]], "relaxed_in": "r²SCAN", "starting_structure": "a calculated one from the Alexandria database"}, "ground_state": {"method": "r²SCAN", "program": "dft", "energy_above_hull_meV_per_atom": 112, "magnetic_order": "antiferromagnetic"}, "notes_on_the_results": {"notes": ["In the calculated order, spins are parallel out to 2.71 Å, and opposed in all of the Co–Co pairs at 3.34 Å and in none at 3.83 Å. The real crystal's pattern can be another.", "It isn't an altermagnet, since a translation takes one spin's atoms to the other's, which makes the two spins' bands the same at every k-point. None of the orders that were searched is one."]}}